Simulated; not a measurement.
{"material": "amorphous SiO₂/largely crystalline HfO₂ with an oxide layer of 75% Ca and 25% V", "family": "dipole layers between amorphous silica and largely crystalline hafnia", "design": {"dopant": "Ca", "codopant": "V", "share": 25}, "added_cations_1e14_per_cm2": {"Ca": 5.44, "V": 1.81}, "method": "Learned potentials made this structure. NEP89 quenched the two films, and PET-MAD relaxed them, and then, with every mass set to 25 u, melted the middle of the stack at 5000 K, held it at 3200 K for 4.5 ps, cooled it to 1400 K in 9 ps and then to 100 K, and relaxed it. r²SCAN at 500 eV (PAW, Γ point, dipole correction) then relaxed it for up to 12 steps, towards 0.12 eV/Å. Atoms tagged 0 stayed where the potentials put them, and those tagged 2 moved as one body. The undoped stacks' and crystalline oxides' values were calculated beforehand in the DFT code, with the same PAW files. A threshold shift is the vacuum step of a blank, which is the same stack with a layer of HfO₂, less this stack's.", "check_against_measurements": "This method missed its check: for six elements, differences between mean shifts were 0.32 V off, where 0.25 was allowed and predicting no change gives 0.44. That supports a large change's direction, and not its size. The other quantities are unchecked. No measured shift was compared for Ca. No measured shift was compared for V.", "limits": "There is no silicon channel, gate metal or fixed charge, and the layer was put at the interface by hand. The potentials have no explicit long-range electrostatics. PET-MAD's energies favour large dipoles more than r²SCAN's do, so it probably exaggerates differences between layers. The slab's free faces can set its gap. The melt's height is fixed by an assumed volume for each oxide, which the added thickness mostly repeats.", "note": "This is one small glass. Its step scatters from glass to glass by 0.6 to 1.2 V, depending on the layer, so only the mean of many is a prediction. A state's shares are as the DFT code divides it among the atoms, and another division would give other shares.", "zero_of_the_shifts": "The blank only adds HfO₂ to HfO₂, which should shift nothing, yet its vacuum step lies 0.26 ± 0.05 V from that of the stack with no layer, for an unknown cause. So the zero of these shifts is unsure by about that much, and those from the blank were mostly more negative than the measured ones.", "threshold_shift_of_all_cells_V": {"mean": -0.585, "standard_error": 0.078, "cells": 127, "mean_from_the_stack_with_no_layer": -0.326}, "r2SCAN": {"vacuum_step_hafnia_less_silica_eV": -1.545, "slab_gap_eV": 1.74, "highest_filled_state_shares": {"O": 0.94, "Si": 0.04, "Hf": 0.0, "Ca": 0.01, "V": 0.0}, "lowest_empty_state_shares": {"O": 0.24, "Si": 0.01, "Hf": 0.02, "Ca": 0.0, "V": 0.73}, "threshold_shift_V": -0.232, "largest_force_left_eV_per_angstrom": 0.117, "dopants": {"Ca": {"effective_coordination_number": 4.97, "oxygen_bond_angstrom": 2.353, "share_of_its_oxygens_on_Si": 0.52, "share_of_its_oxygens_on_Hf": 0.43}, "V": {"effective_coordination_number": 3.51, "oxygen_bond_angstrom": 1.726, "share_of_its_oxygens_on_Si": 0.38, "share_of_its_oxygens_on_Hf": 0.5}}, "Si_O_Si_bridges": 41, "oxygens_on_one_Si": 14, "O_O_bonds": 0}, "structure_from_the_learned_potentials": {"cell_angstrom": [10.5, 10.5, 30.0], "elements": "O O Si O Si Si Si O O O O Si O O O O O O O Si O Si O Si O Si Si O O Si O Si O O O O O Si O O Si O Si Si O O Si O O O O Si Si O O O Si O Si O O O O O O O O Si O Si Si O O O O O Hf O O Hf Hf Hf O O Hf O O O O O Hf O O Hf Hf Hf Hf O O O O O Hf O Hf O O O Hf O O O O O O O Hf Hf Hf Hf Hf O Hf Hf O O O O O O Hf O O Hf O O O Hf O O Hf O O O Ca Ca O Ca Ca O V O O O O O O O O Ca Ca O V", "tags": "1010111001001001011010101001001001000011101110100000010011100111011000101121211111112112222112121211112112212112222211111121211111112111122111111111111111111111111", "positions_angstrom": [[3.772, 1.153, 10.194], [4.858, 1.587, 7.951], [4.998, 6.946, 9.817], [4.294, 5.002, 7.029], [1.107, 3.697, 11.641], [3.528, 1.614, 11.737], [8.932, 6.329, 14.435], [9.667, 4.363, 6.434], [8.791, 8.791, 8.577], [3.492, 0.344, 12.674], [9.619, 6.216, 8.097], [8.195, 3.984, 7.054], [2.638, 7.536, 11.935], [8.882, 0.385, 5.482], [7.023, 5.058, 6.698], [0.374, 8.862, 13.885], [2.601, 3.229, 6.218], [4.799, 2.5, 12.244], [8.007, 2.43, 11.072], [2.325, 1.642, 6.318], [9.443, 6.145, 12.903], [7.65, 1.052, 6.328], [1.396, 4.262, 16.042], [9.894, 7.629, 8.833], [5.885, 9.073, 13.137], [5.708, 5.776, 7.286], [1.197, 8.036, 6.558], [10.339, 3.522, 10.586], [0.794, 8.129, 8.155], [0.125, 5.529, 7.003], [5.632, 8.236, 10.528], [8.999, 10.402, 8.583], [2.305, 1.253, 7.922], [1.781, 5.08, 11.12], [0.942, 1.291, 5.576], [7.701, 0.554, 7.88], [5.988, 5.991, 8.874], [3.509, 1.893, 8.828], [7.144, 10.337, 11.292], [7.71, 7.657, 11.732], [2.929, 6.027, 11.757], [0.524, 9.231, 5.705], [6.568, 8.831, 11.733], [4.27, 5.724, 14.311], [0.668, 3.704, 13.198], [8.339, 3.732, 8.651], [8.837, 6.552, 11.466], [3.242, 3.494, 8.838], [4.696, 9.592, 7.394], [5.389, 7.23, 6.624], [7.774, 2.646, 6.275], [4.857, 0.524, 6.693], [4.173, 8.086, 7.302], [8.178, 5.086, 10.912], [3.883, 7.493, 8.796], [3.593, 0.827, 5.709], [8.777, 3.674, 10.242], [6.503, 3.136, 16.12], [10.373, 10.352, 13.73], [1.544, 5.079, 7.663], [6.196, 0.616, 5.795], [9.376, 0.421, 12.564], [4.385, 5.85, 10.871], [9.883, 7.191, 10.406], [0.556, 6.672, 5.937], [9.342, 0.493, 10.018], [3.372, 5.16, 13.1], [10.387, 0.167, 6.062], [2.803, 8.039, 6.441], [2.924, 4.26, 7.433], [8.44, 0.813, 11.312], [10.269, 0.291, 7.673], [4.974, 2.739, 21.24], [8.479, 1.064, 21.702], [6.061, 4.478, 22.694], [6.382, 5.945, 16.582], [1.786, 6.224, 23.671], [4.993, 6.188, 21.104], [10.143, 6.242, 20.286], [1.668, 6.284, 19.618], [9.932, 4.523, 16.574], [1.226, 2.638, 14.775], [2.458, 2.521, 18.082], [8.452, 8.082, 21.708], [9.471, 0.976, 23.449], [10.185, 2.962, 19.882], [2.147, 2.475, 11.549], [6.059, 0.978, 22.701], [8.257, 2.726, 23.795], [3.115, 7.976, 23.632], [6.949, 6.23, 22.076], [5.476, 1.095, 17.996], [8.247, 4.192, 17.864], [1.786, 9.722, 23.674], [4.001, 7.973, 21.789], [6.949, 2.727, 22.076], [1.727, 2.458, 19.888], [8.255, 6.22, 23.791], [2.399, 9.998, 17.679], [0.538, 8.258, 19.301], [7.57, 6.33, 19.959], [8.533, 8.558, 17.913], [9.473, 4.476, 23.436], [5.635, 8.536, 17.758], [6.491, 2.88, 18.179], [3.111, 0.974, 23.622], [0.034, 2.718, 22.732], [3.036, 2.204, 15.635], [6.949, 9.728, 22.079], [8.448, 4.48, 21.699], [2.497, 6.309, 21.774], [8.254, 9.722, 23.802], [0.033, 6.223, 22.735], [0.033, 9.722, 22.744], [6.058, 7.978, 22.703], [0.746, 4.471, 24.508], [3.938, 4.461, 21.739], [4.066, 0.942, 21.806], [9.04, 7.897, 19.737], [9.042, 4.67, 19.679], [3.127, 4.181, 17.153], [0.454, 0.564, 19.764], [9.471, 7.976, 23.444], [2.02, 9.646, 19.561], [3.113, 4.478, 23.62], [3.126, 7.887, 19.859], [3.09, 0.902, 20.006], [2.554, 9.644, 21.794], [7.748, 9.884, 19.994], [7.464, 2.781, 20.018], [6.916, 9.897, 18.025], [5.059, 9.7, 21.192], [0.746, 0.976, 24.518], [9.071, 1.252, 19.74], [0.194, 5.071, 18.312], [4.04, 7.226, 14.698], [2.837, 5.96, 17.99], [1.785, 2.723, 23.669], [0.745, 7.97, 24.516], [5.874, 5.362, 13.851], [3.692, 0.752, 16.901], [4.961, 4.092, 18.28], [7.152, 10.445, 16.046], [2.536, 2.622, 21.83], [2.806, 8.944, 13.604], [5.42, 0.759, 13.767], [9.521, 0.052, 15.169], [5.101, 6.551, 18.633], [9.873, 8.455, 16.055], [4.335, 4.678, 15.566], [8.327, 1.221, 15.672], [4.367, 10.189, 15.464], [2.478, 4.41, 20.137], [8.232, 1.302, 17.886], [8.09, 7.618, 14.795], [1.091, 0.866, 13.926], [7.692, 1.744, 14.288], [8.229, 4.868, 14.935], [9.888, 2.563, 15.832], [5.921, 8.332, 15.316], [5.896, 4.256, 11.789], [10.153, 6.256, 15.532], [6.491, 4.75, 15.494]]}, "structure_after_r2SCAN": {"cell_angstrom": [10.5, 10.5, 30.0], "elements": "O O Si O Si Si Si O O O O Si O O O O O O O Si O Si O Si O Si Si O O Si O Si O O O O O Si O O Si O Si Si O O Si O O O O Si Si O O O Si O Si O O O O O O O O Si O Si Si O O O O O Hf O O Hf Hf Hf O O Hf O O O O O Hf O O Hf Hf Hf Hf O O O O O Hf O Hf O O O Hf O O O O O O O Hf Hf Hf Hf Hf O Hf Hf O O O O O O Hf O O Hf O O O Hf O O Hf O O O Ca Ca O Ca Ca O V O O O O O O O O Ca Ca O V", "tags": "1010111001001001011010101001001001000011101110100000010011100111011000101121211111112112222112121211112112212112222211111121211111112111122111111111111111111111111", "positions_angstrom": [[3.73, 1.212, 10.229], [4.858, 1.587, 7.951], [5.006, 6.971, 9.81], [4.294, 5.002, 7.029], [1.058, 3.856, 11.577], [3.442, 1.758, 11.738], [8.764, 6.633, 14.464], [9.667, 4.363, 6.434], [8.791, 8.791, 8.577], [3.343, 0.53, 12.722], [9.619, 6.216, 8.097], [8.195, 3.984, 7.054], [2.569, 7.694, 11.84], [8.882, 0.385, 5.482], [7.023, 5.058, 6.698], [0.243, 9.088, 13.99], [2.601, 3.229, 6.218], [4.715, 2.637, 12.248], [7.966, 2.52, 11.048], [2.325, 1.642, 6.318], [9.335, 6.34, 12.967], [7.65, 1.052, 6.328], [1.127, 4.536, 16.021], [9.894, 7.629, 8.833], [5.763, 9.209, 13.082], [5.708, 5.776, 7.286], [1.197, 8.036, 6.558], [10.299, 3.634, 10.538], [0.794, 8.129, 8.155], [0.125, 5.529, 7.003], [5.62, 8.287, 10.487], [8.999, 10.402, 8.583], [2.305, 1.253, 7.922], [1.739, 5.222, 11.028], [0.942, 1.291, 5.576], [7.701, 0.554, 7.88], [5.988, 5.991, 8.874], [3.509, 1.893, 8.828], [7.062, 10.437, 11.241], [7.673, 7.794, 11.725], [2.857, 6.18, 11.703], [0.524, 9.231, 5.705], [6.499, 8.94, 11.706], [4.058, 5.957, 14.307], [0.581, 3.913, 13.122], [8.339, 3.732, 8.651], [8.786, 6.668, 11.485], [3.242, 3.494, 8.838], [4.696, 9.592, 7.394], [5.389, 7.23, 6.624], [7.774, 2.646, 6.275], [4.857, 0.524, 6.693], [4.173, 8.086, 7.302], [8.146, 5.184, 10.934], [3.883, 7.493, 8.796], [3.593, 0.827, 5.709], [8.734, 3.769, 10.239], [6.264, 3.412, 16.078], [10.193, 10.56, 13.802], [1.544, 5.079, 7.663], [6.196, 0.616, 5.795], [9.232, 0.556, 12.585], [4.358, 5.934, 10.9], [9.865, 7.233, 10.418], [0.556, 6.672, 5.937], [9.3, 0.516, 10.024], [3.195, 5.353, 13.096], [10.387, 0.167, 6.062], [2.803, 8.039, 6.441], [2.924, 4.26, 7.433], [8.363, 0.9, 11.276], [10.269, 0.291, 7.673], [4.61, 3.031, 21.223], [8.109, 1.349, 21.682], [5.69, 4.771, 22.668], [6.126, 6.272, 16.576], [1.416, 6.517, 23.645], [4.632, 6.483, 21.081], [9.798, 6.548, 20.26], [1.331, 6.569, 19.585], [9.678, 4.776, 16.581], [1.014, 2.911, 14.766], [2.111, 2.826, 18.067], [8.084, 8.377, 21.678], [9.101, 1.268, 23.423], [9.832, 3.251, 19.893], [2.08, 2.623, 11.504], [5.689, 1.27, 22.676], [7.887, 3.018, 23.77], [2.745, 8.269, 23.607], [6.578, 6.523, 22.05], [5.176, 1.382, 17.944], [7.948, 4.478, 17.844], [1.416, 10.014, 23.649], [3.63, 8.268, 21.768], [6.579, 3.02, 22.051], [1.375, 2.746, 19.856], [7.885, 6.513, 23.766], [2.07, 10.265, 17.634], [0.184, 8.542, 19.217], [7.219, 6.626, 19.929], [8.206, 8.853, 17.873], [9.102, 4.769, 23.41], [5.314, 8.85, 17.72], [6.195, 3.161, 18.142], [2.741, 1.266, 23.596], [-0.336, 3.011, 22.707], [2.806, 2.491, 15.651], [6.579, 10.02, 22.054], [8.077, 4.775, 21.676], [2.133, 6.598, 21.754], [7.884, 10.014, 23.776], [-0.337, 6.516, 22.71], [-0.337, 10.014, 22.718], [5.688, 8.27, 22.677], [0.376, 4.764, 24.483], [3.576, 4.753, 21.719], [3.695, 1.236, 21.785], [8.676, 8.194, 19.702], [8.708, 4.967, 19.663], [2.846, 4.456, 17.155], [0.105, 0.852, 19.728], [9.101, 8.269, 23.419], [1.664, 9.936, 19.514], [2.743, 4.77, 23.595], [2.772, 8.184, 19.834], [2.735, 1.184, 19.975], [2.182, 9.933, 21.77], [7.39, 10.181, 19.956], [7.113, 3.06, 19.995], [6.604, 10.198, 17.97], [4.692, 9.992, 21.174], [0.375, 1.269, 24.492], [8.732, 1.539, 19.727], [-0.1, 5.329, 18.327], [3.827, 7.466, 14.67], [2.516, 6.242, 17.969], [1.414, 3.016, 23.643], [0.374, 8.263, 24.49], [5.67, 5.608, 13.862], [3.417, 0.981, 16.847], [4.675, 4.37, 18.26], [6.868, 10.76, 15.975], [2.169, 2.912, 21.806], [2.609, 9.105, 13.533], [5.307, 0.894, 13.773], [9.29, 0.276, 15.207], [4.775, 6.864, 18.599], [9.773, 8.726, 16.183], [4.096, 4.959, 15.589], [8.106, 1.49, 15.645], [4.123, 10.416, 15.448], [2.153, 4.699, 20.111], [7.943, 1.598, 17.851], [7.944, 7.937, 14.798], [0.875, 1.115, 13.997], [7.532, 2.023, 14.238], [8.006, 5.188, 14.951], [9.64, 2.83, 15.814], [5.733, 8.536, 15.291], [5.859, 4.371, 11.864], [9.937, 6.542, 15.608], [6.277, 5.046, 15.516]]}, "run_times": ["melt and quench of 2 cells with the learned potential PET-MAD, 64 runs (163 atoms): 2,409 to 5,309 s each on 4 vCPUs (AMD EPYC, Intel Xeon).", "r²SCAN relaxation, 127 runs (163 atoms): 123 to 1,104 s each on 16 vCPUs (AMD EPYC, Intel Xeon).", "HSE06 single point, 4 runs (163 atoms): 705 to 958 s each on 16 vCPUs (AMD EPYC, Intel Xeon)."]}